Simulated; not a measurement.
{"formula": "CoNi6Al", "space_group": "P4/mmm", "property": "orbital make-up of the electronic states", "method": {"name": "r²SCAN, with Löwdin's projections of the states", "program": "our DFT code", "known_error": "In our tests on 61 crystals, our DFT code and VASP agreed within 0.05 eV on a centre and 1 point on a share nine times in ten, but another choice of orbitals often changes a share by 10 to 60% of itself, and typically moves a centre by 0.1 eV, or by 0.3 for an early metal's d and 0.7 for a metal's p."}, "notes": ["Our DFT code projects the states on free atoms' orbitals, made orthogonal by Löwdin's method, and our own script averages over energy, so counts and shares are approximate.", "A shell's centre is the mean energy of the middle 80% of its filled states, over all its element's atoms, and its marks are the means around their 10% and 90% points. Its count includes its share of the bonds, so a formally empty shell has one too.", "Energies are from the Fermi level, and states are counted down to −12 eV, or −17 for Al 3p. A shell may have gaps between its marks, so its centre is a mean and needn't be a level. Weight in a distant band can pull a mark far out, and the centre too.", "Densities of states are of both spins, and are converged to about 5%, except beside narrow peaks and in dips. Those at the Fermi level are averaged over about 0.1 eV, so beside a steep edge they take in its tail.", "The rest of the states lies in shells that aren't named, such as most elements' outer s, or in no orbital, as between the atoms. Most metals' empty p shells aren't projected on, so their neighbours' counts and shares take in part of that weight.", "The remaining notes are on the crystal's structure and ground state.", "r²SCAN puts the magnetic metals Cr, Fe and Co too low in energy beside many of their compounds, so one that has been made can seem unstable, most of all where that element is among its competing phases.", "r²SCAN can give a metal moments that are too large, or that the real one lacks, and can choose the wrong order."], "values": {"filled_shells": {"Co 3d": {"electrons_per_atom": 7.7, "centre_eV": -3.02, "lower_mark_eV": -5.0, "upper_mark_eV": -0.8}, "Ni 3d": {"electrons_per_atom": 8.8, "centre_eV": -2.31, "lower_mark_eV": -4.2, "upper_mark_eV": -0.9}, "Al 3p": {"electrons_per_atom": 2.5, "centre_eV": -4.43, "lower_mark_eV": -7.5, "upper_mark_eV": -1.6}}, "states_at_the_fermi_level_per_eV_per_atom": 0.68, "mean_states_per_eV_per_atom_in_ranges_from_the_fermi_level": {"−1.5 to 0 eV": 1.52, "−0.3 to 0 eV": 0.69, "0 to 0.3 eV": 0.74, "0 to 1.5 eV": 0.64}, "shares_at_the_fermi_level_percent": {"Ni 3d": 70, "Co 3d": 17, "Al 3p": 4, "the rest": 10}, "states_at_the_fermi_level_per_eV_per_atom_of_its_element": {"Co 3d": 0.91, "Ni 3d": 0.63, "Al 3p": 0.19}}, "structure": {"cell": {"a": 3.499, "c": 7.061}, "sites": [["Co", "1a", 0, 0, 0], ["Ni", "1c", 0.5, 0.5, 0], ["Ni", "1d", 0.5, 0.5, 0.5], ["Ni", "4i", 0, 0.5, 0.2461], ["Al", "1b", 0, 0, 0.5]], "relaxed_in": "r²SCAN", "starting_structure": "a calculated one from the Materials Project"}, "ground_state": {"method": "r²SCAN", "program": "our DFT code", "energy_above_hull_meV_per_atom": 14, "magnetic_order": "ferromagnetic"}, "notes_on_the_results": {"notes": ["Within 1.5 eV of the Fermi level the density of states, per eV and atom and averaged over about 0.1 eV, is highest (2.74) at −1.45 eV. Within 1.5 eV of the Fermi level it is lowest (0.31) at +1.30 eV."]}, "run_times": {"this_property": ["Our DFT code, r²SCAN single point with density of states (8 atoms, 500 k-points, 3,610-point k-mesh for the density of states, spin-polarised): 27 s on 16 vCPUs (AMD EPYC)."]}}